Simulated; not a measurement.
{"material": "amorphous In₅₉Sn₂₄Si₁₇ oxide", "family": "amorphous oxide semiconductors", "design": {"base": "In", "second": "Sn", "second_percent": 24, "third": "Si", "third_percent": 17, "fourth": null, "fourth_percent": 0}, "nominal_atomic_percent": {"In": 21.81, "O": 63.03, "Si": 6.28, "Sn": 8.87}, "method": "One cell of this glass, which learned potentials quenched from the melt and DFT then relaxed. One cell's values scatter about the glass's. Springs kept the hot anions from pairing. So fast a quench leaves more disorder than a real glass has, and the composition may really crystallise or unmix. VASP then calculated the cells in r²SCAN+rVV10 at one k-point, without spin. A cell counts as relaxed if no force is over 0.15 eV/Å. A learned potential proposes how the ions follow a strain or a field, and directions in which it slides are pinned. That can leave one cell's modulus a fifth too high. The moduli are Voigt's averages, an upper bound. Neighbours are counted within 1.32 times the cation's usual distance to its three nearest anions, and their means are over the cations. The mean bond length averages each kind of bond's median. The formation energy is from the elements' crystals and molecules, whose runs had their own cutoff and k-meshes, with no correction. The electrons' responses are plain r²SCAN's. The spectrum is of independent electrons on a finer mesh, with the empty bands raised by HSE06's shift. Tauc's line is fitted where α is 30,000 to 200,000 per cm, and no gap is given where it ends well below the cells' lowest transitions. The index is at 633 nm, from ε∞ in a finite field, with that spectrum's dispersion.", "check_against_measurements": {"summary": "Against measurements on dense films and bulk glasses of oxides and oxynitrides, this method's mean error, and its root-mean-square error in a change, were: density 1% low and 5% (45 cases); Young's modulus 18% low and 21% (29 cases); index 1% high and 3% (34 cases); dielectric constant κ 3% low and 37% (76 cases); Tauc gap 13% low and 23% (31 cases, and 1 with no value). Over amorphous materials of all sorts, they were 1% high and 2% for 50 bond lengths, and 1% high and 13% for 53 coordination numbers. No formation energy or thermal conductivity was compared.", "properties": {"density": {"bar": "met", "least_change_taken_as_resolved": "12%"}, "Young's modulus": {"bar": "missed, with an error in a change of 21% (23% among films), against a bar of 11% and 64% for predicting no change", "least_change_taken_as_resolved": "26%"}, "refractive index": {"bar": "missed, with an error in a change of 4.1% among films, against a bar of 3.5% and 19% for predicting no change", "least_change_taken_as_resolved": "7%"}, "dielectric constant κ": {"bar": "missed, with an error in a change of 37% (45% among films), against a bar of 15% and 90% for predicting no change", "least_change_taken_as_resolved": "57%"}, "mean bond length": {"bar": "missed, with an error in a change of 2.7% among films, against a bar of 2% and 22% for predicting no change", "least_change_taken_as_resolved": "4%"}, "mean coordination number": {"bar": "missed, with an error in a change of 13% (15% among films), against a bar of 10% and 69% for predicting no change", "least_change_taken_as_resolved": "17%"}}}, "atoms_in_the_cell": {"In": 22, "O": 65, "Si": 7, "Sn": 9}, "density_g_per_cm3": 5.871, "youngs_modulus_gpa": 99.318, "mean_coordination": 5.316, "mean_bond_length_angstrom": 2.061, "formation_energy_ev_per_atom": -2.008, "bulk_modulus_gpa": 89.187, "shear_modulus_gpa": 37.781, "failures": [], "structure_from_the_learned_potential": {"cubic_cell_side_angstrom": 11.118, "positions_angstrom": {"In": [[3.933, 6.641, 5.443], [8.891, 8.162, 2.314], [7.29, 7.691, 7.62], [4.014, 7.857, 9.116], [4.129, 4.985, 10.874], [6.421, 1.905, 0.103], [8.964, 10.15, 10.911], [1.699, 0.037, 5.511], [1.16, 7.92, 10.874], [1.632, 8.252, 7.165], [10.043, 11.116, 3.858], [10.695, 2.365, 6.914], [1.251, 10.912, 9.071], [0.616, 2.872, 3.565], [8.285, 4.182, 8.148], [0.911, 5.176, 9.207], [10.073, 2.252, 10.152], [2.868, 4.828, 2.637], [4.698, 10.128, 6.036], [4.207, 2.613, 5.003], [4.427, 10.367, 1.05], [1.268, 8.132, 3.456]], "O": [[7.084, 8.611, 3.359], [2.682, 0.549, 1.18], [4.52, 9.117, 2.586], [0.059, 9.907, 10.605], [6.209, 7.642, 9.298], [4.728, 4.503, 1.722], [8.697, 6.105, 7.668], [10.294, 3.769, 8.782], [2.088, 8.902, 9.199], [8.58, 1.199, 0.171], [8.912, 0.036, 5.796], [11.054, 6.173, 10.808], [5.007, 8.328, 4.922], [10.845, 7.359, 2.129], [9.037, 8.463, 6.595], [6.203, 6.248, 0.323], [9.843, 10.102, 1.686], [3.718, 3.097, 7.088], [2.618, 3.113, 3.793], [6.24, 10.888, 4.454], [0.339, 6.732, 7.958], [1.589, 1.388, 7.474], [0.929, 10.326, 3.523], [0.563, 7.662, 5.412], [5.867, 0.704, 1.874], [5.586, 6.583, 3.108], [3.161, 0.607, 9.573], [2.74, 6.627, 3.709], [5.943, 2.35, 3.987], [2.372, 3.923, 0.656], [4.469, 9.883, 8.225], [9.54, 3.417, 3.589], [6.647, 9.465, 6.686], [7.597, 8.565, 0.467], [4.82, 8.517, 11.081], [7.161, 3.048, 9.452], [9.959, 1.023, 8.377], [10.839, 1.381, 2.281], [5.54, 0.043, 10.457], [5.366, 1.23, 8.093], [8.528, 9.587, 9.019], [9.977, 3.621, 0.707], [9.083, 3.465, 6.198], [4.586, 2.737, 10.507], [9.421, 9.151, 4.101], [9.762, 5.665, 4.86], [6.501, 3.82, 6.887], [0.698, 4.754, 2.708], [0.372, 10.095, 7.278], [2.121, 3.394, 9.176], [2.689, 9.39, 5.792], [4.908, 5.045, 9.003], [0.757, 1.308, 10.662], [4.746, 4.705, 5.072], [8.518, 5.991, 2.037], [7.354, 4.672, 4.525], [8.141, 0.997, 3.168], [7.252, 3.358, 1.504], [3.647, 0.694, 5.376], [1.836, 8.97, 1.417], [6.223, 6.42, 6.284], [3.327, 7.022, 7.329], [2.653, 6.43, 10.206], [1.135, 3.828, 6.783], [0.142, 1.434, 5.061]], "Si": [[6.225, 4.931, 5.718], [8.925, 4.299, 4.81], [6.467, 0.977, 3.384], [6.296, 7.79, 10.925], [5.496, 8.172, 3.385], [4.679, 0.137, 9.057], [2.201, 2.922, 7.595]], "Sn": [[7.724, 9.6, 5.051], [0.777, 10.734, 1.373], [8.966, 2.356, 1.922], [2.634, 2.135, 10.937], [10.444, 5.47, 1.48], [9.503, 10.328, 7.507], [6.587, 5.236, 2.037], [10.186, 6.792, 6.407], [5.307, 3.204, 8.474]]}}, "structure_relaxed_by_dft": {"cubic_cell_side_angstrom": 11.097, "positions_angstrom": {"In": [[3.931, 6.644, 5.435], [8.873, 8.146, 2.31], [7.278, 7.678, 7.614], [4.002, 7.834, 9.104], [4.148, 4.979, 10.86], [6.409, 1.894, 0.109], [8.932, 10.137, 10.895], [1.696, 0.031, 5.481], [1.15, 7.911, 10.852], [1.623, 8.236, 7.152], [10.017, 11.095, 3.852], [10.67, 2.357, 6.894], [1.244, 10.892, 9.045], [0.619, 2.868, 3.564], [8.276, 4.172, 8.128], [0.934, 5.166, 9.215], [10.05, 2.253, 10.124], [2.862, 4.833, 2.633], [4.694, 10.126, 6.038], [4.2, 2.609, 4.987], [4.395, 10.344, 1.057], [1.275, 8.128, 3.448]], "O": [[7.062, 8.612, 3.336], [2.673, 0.566, 1.194], [4.474, 9.096, 2.599], [0.038, 9.895, 10.577], [6.193, 7.614, 9.287], [4.722, 4.478, 1.739], [8.682, 6.093, 7.656], [10.289, 3.763, 8.748], [2.079, 8.888, 9.184], [8.561, 1.197, 0.168], [8.881, 0.041, 5.784], [11.032, 6.159, 10.79], [5.017, 8.328, 4.933], [10.834, 7.358, 2.118], [9.026, 8.444, 6.584], [6.183, 6.229, 0.344], [9.82, 10.088, 1.689], [3.725, 3.075, 7.074], [2.622, 3.097, 3.762], [6.234, 10.879, 4.46], [0.346, 6.7, 7.95], [1.585, 1.371, 7.452], [0.926, 10.308, 3.517], [0.56, 7.646, 5.396], [5.845, 0.695, 1.876], [5.575, 6.568, 3.132], [3.159, 0.601, 9.559], [2.735, 6.627, 3.704], [5.944, 2.36, 3.982], [2.362, 3.928, 0.647], [4.462, 9.845, 8.218], [9.528, 3.419, 3.569], [6.642, 9.46, 6.692], [7.585, 8.542, 0.468], [4.805, 8.502, 11.074], [7.156, 3.026, 9.435], [9.93, 1.019, 8.361], [10.827, 1.385, 2.268], [5.539, 0.033, 10.445], [5.368, 1.208, 8.066], [8.486, 9.568, 9.005], [9.964, 3.622, 0.698], [9.063, 3.466, 6.177], [4.58, 2.729, 10.489], [9.404, 9.122, 4.099], [9.728, 5.674, 4.845], [6.495, 3.804, 6.867], [0.7, 4.752, 2.71], [0.355, 10.068, 7.259], [2.109, 3.377, 9.144], [2.692, 9.37, 5.786], [4.907, 5.029, 8.974], [0.756, 1.313, 10.636], [4.725, 4.698, 5.064], [8.502, 5.98, 2.038], [7.331, 4.669, 4.493], [8.129, 0.993, 3.151], [7.24, 3.348, 1.5], [3.64, 0.694, 5.35], [1.845, 8.975, 1.397], [6.219, 6.409, 6.27], [3.313, 6.996, 7.323], [2.656, 6.413, 10.202], [1.146, 3.804, 6.716], [0.134, 1.428, 5.048]], "Si": [[6.21, 4.919, 5.701], [8.905, 4.299, 4.787], [6.458, 0.98, 3.38], [6.28, 7.772, 10.914], [5.476, 8.163, 3.384], [4.678, 0.124, 9.045], [2.199, 2.908, 7.56]], "Sn": [[7.702, 9.577, 5.043], [0.768, 10.727, 1.366], [8.957, 2.353, 1.909], [2.628, 2.138, 10.916], [10.425, 5.465, 1.484], [9.467, 10.309, 7.495], [6.575, 5.214, 2.064], [10.174, 6.776, 6.401], [5.305, 3.185, 8.453]]}}, "run_times": ["melt and quench on the learned potential PET-MAD-S 1.6 (with VASP's single points, to correct its pressure), 6 runs (100 to 103 atoms): 2,034 to 4,866 s each on 16 vCPUs (AMD EPYC, Intel Xeon).", "r²SCAN+rVV10 relaxation in VASP, 6 runs (100 to 103 atoms): 450 to 2,892 s each on 16 vCPUs (AMD EPYC, Intel Xeon).", "r²SCAN response to a field in VASP, 4 runs (100 to 103 atoms): 1,751 to 2,868 s each on 16 vCPUs (AMD EPYC).", "r²SCAN+rVV10 force constants in VASP, 4 runs (100 to 103 atoms): 663 to 1,158 s each on 16 vCPUs (AMD EPYC, Intel Xeon).", "r²SCAN+rVV10 elastic constants in VASP, 6 runs (100 to 103 atoms): 1,167 to 1,566 s each on 16 vCPUs (AMD EPYC, Intel Xeon).", "HSE06 levels in VASP, 4 runs (100 to 103 atoms): 202 to 320 s each on 16 vCPUs (AMD EPYC, Intel Xeon).", "r²SCAN optical spectrum in VASP, 4 runs (100 to 103 atoms): 1,381 to 2,220 s each on 16 vCPUs (AMD EPYC, Intel Xeon)."]}